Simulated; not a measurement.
{"formula": "Pd3PtCu3", "space_group": "R-3", "property": "plasma frequency and Fermi velocity", "method": {"name": "r²SCAN", "program": "The DFT code and BoltzTraP2 26.3.1", "known_error": "In our tests on 28 metals, its plasma frequencies missed the measured ones by 13% in the median and were mostly too high, most of all in the magnets Fe and FeSn, at 1.7 and 2.6 times the measured."}, "notes": ["BoltzTraP2 interpolated the bands from 13352 irreducible k-points. The sums over the Fermi surface are at 300 K, without spin–orbit coupling. The plasma frequency is Drude's, unscreened. All electrons are taken to have one mean free path λ, which isn't calculated. Correlations that make electrons heavier are left out."], "structure": {"cell": {"a": 7.086, "c": 13.135}, "sites": [["Pd", "18f", 0.0379, 0.2405, 0.4151], ["Pt", "6c", 0, 0, 0.2414], ["Cu", "18f", 0.048, 0.2344, 0.9179]], "relaxed_in": "r²SCAN", "starting_structure": "a calculated one from the Alexandria database"}, "values": {"plasma_frequency_eV": 3.64, "rms_fermi_velocity_1e5_m_per_s": 2.79, "resistivity_times_mean_free_path_1e-16_ohm_m2": 13.2, "lowest_plasma_frequency_eV": 3.32, "highest_plasma_frequency_eV": 4.2, "resistivity_times_mean_free_path_along_best_axis_1e-16_ohm_m2": 9.97, "resistivity_times_mean_free_path_along_worst_axis_1e-16_ohm_m2": 15.8}, "ground_state": {"method": "r²SCAN", "program": "dft", "energy_above_hull_meV_per_atom": 31, "magnetic_order": "none"}, "notes_on_the_results": {"notes": ["The plasma frequency is 3.32 eV in the ab plane and 4.20 along c, with a root mean square of 3.64. On their own k-mesh, these sums have 0.89 states per eV and atom at the Fermi level.", "The resistivity times λ is 15.8 × 10⁻¹⁶ Ω m² in the ab plane and 9.97 along c, with a harmonic mean of 13.2."]}, "run_times": {"this_property": ["r²SCAN single point with band energies, 42 runs (14 atoms, 7×7×7 k-mesh): from 11 s (bands at 86 k-points) to 72 s (bands at 607 k-points) on 16 vCPUs, summing to 27 min.", "BoltzTraP2, band interpolation and Boltzmann transport, 4 runs (14 atoms): from 7 s (9 bands, 86 irreducible k-points) to 19 s (10 bands, 1,784 irreducible k-points) on 4 vCPUs (Intel Xeon), summing to 44 s.", "BoltzTraP2, band interpolation and Boltzmann transport, 2 runs (14 atoms, 10 bands): 68 s (4,586 irreducible k-points) and 11 min (13,352 irreducible k-points) on 32 vCPUs.", "Together these used 14 vCPU-hours."]}}